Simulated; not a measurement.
{"formula": "Pt2GaSn", "space_group": "P-6m2", "property": "Mössbauer parameters", "of": {"nucleus": "119Sn"}, "method": {"name": "r²SCAN", "program": "dft", "known_error": "In our tests its isomer shifts missed 27 measured ones by 0.12 mm/s on average, and its splittings were typically a quarter off, and too large for tin(II)."}, "notes": ["The parameters are for atoms at rest. Velocities are for the γ ray of 23.87 keV. The splitting has the sign of eQVzz, for the excited level's tabulated quadrupole moment Q of −132 mb (Stone, IAEA, INDC(NDS)-0833, 2021).", "The isomer shift is against CaSnO₃ or SnO₂, from the density at the nucleus by a straight line that is fitted to the measured shifts of 27 sites. How well it ranks similar crystals hasn't been tested.", "Spin–orbit coupling is left out, which can move the gradients at and beside Pt and Sn. In our tests it moved some heavy elements' by next to nothing, and Bi's in Bi₂Se₃ by over half."], "structure": {"cell": {"a": 3.974, "c": 5.47}, "sites": [["Pt", "2g", 0, 0, 0.2418], ["Ga", "1c", "1/3", "2/3", 0], ["Sn", "1f", "2/3", "1/3", 0.5]], "relaxed_in": "r²SCAN", "starting_structure": "a calculated one from the Open Quantum Materials Database"}, "values": {"sites": {"Sn": {"isomer_shift_mm_per_s": 1.75, "quadrupole_splitting_mm_per_s": -0.47, "Vzz_1e21_V_per_m2": 5.71, "asymmetry": 0, "Vzz_axis": "along c"}}}, "ground_state": {"method": "r²SCAN", "program": "dft", "energy_above_hull_meV_per_atom": 35, "magnetic_order": "none"}, "notes_on_the_results": {"notes": ["By Löwdin's projections, Sn's valence shell holds 1.44 s and 2.49 p electrons, of which the p orbital along the axis of Vzz holds 0.79 electrons, and the two across it 0.85 each on average. These counts move charge from anions to cations, so they compare only between sites with like neighbours, and to about 0.03 electron. In our tests an imbalance of under 0.2 electron followed the gradient poorly. In a few test crystals an s electron was worth about +3.6 mm/s of shift, and a p electron −0.4.", "The remaining notes are on the crystal's structure and ground state.", "Another structure of this formula, one from Alexandria in space group P2_1/m, lies 26 meV per atom below the crystal."]}, "run_times": {"this_property": ["r²SCAN single point with electric field gradients (4 atoms, 16,464 k-points): 29 s on 16 vCPUs (Intel Xeon).", "r²SCAN single point with electric field gradients (4 atoms, 6,615 k-points): 47 s on 4 vCPUs (Intel Xeon).", "r²SCAN single point (4 atoms, 3,468 k-points): 17 s on 4 vCPUs (AMD EPYC).", "Together these used 12 vCPU-minutes."]}}